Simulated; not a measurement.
{"formula": "Mg2Au3Al", "space_group": "Cmmm", "property": "orbital make-up of the electronic states", "method": {"name": "r²SCAN, with Löwdin's projections of the states", "program": "our DFT code", "known_error": "In our tests on 61 crystals, our DFT code and VASP agreed within 0.05 eV on a centre and 1 point on a share nine times in ten, but another choice of orbitals often changes a share by 10 to 60% of itself, and typically moves a centre by 0.1 eV, or by 0.3 for an early metal's d and 0.7 for a metal's p."}, "notes": ["Our DFT code projects the states on free atoms' orbitals, made orthogonal by Löwdin's method, and our own script averages over energy, so counts and shares are approximate.", "A shell's centre is the mean energy of the middle 80% of its filled states, over all its element's atoms, and its marks are the means around their 10% and 90% points. Its count includes its share of the bonds, so a formally empty shell has one too.", "Energies are from the Fermi level, and states are counted down to −12 eV, or −17 for Al 3p. A shell may have gaps between its marks, so its centre is a mean and needn't be a level. Weight in a distant band can pull a mark far out, and the centre too.", "Densities of states are of both spins, and are converged to about 5%, except beside narrow peaks and in dips. Those at the Fermi level are averaged over about 0.1 eV, so beside a steep edge they take in its tail.", "These states are calculated without spin–orbit coupling, which would split Au 5d."], "caution": "Some of these results are doubtful; see the notes after them.", "structure": {"cell": {"a": 4.556, "b": 13.851, "c": 3.234}, "sites": [["Mg", "4i", 0, 0.3277, 0], ["Au", "2c", 0.5, 0, 0.5], ["Au", "4j", 0, 0.1536, 0.5], ["Al", "2a", 0, 0, 0]], "relaxed_in": "r²SCAN", "starting_structure": "a calculated one from the Alexandria database"}, "values": {"filled_shells": {"Au 5d": {"electrons_per_atom": 9.7, "centre_eV": -5.43, "lower_mark_eV": -6.7, "upper_mark_eV": -4.0}, "Al 3p": {"electrons_per_atom": 2.7, "centre_eV": -4.51, "lower_mark_eV": -8.1, "upper_mark_eV": -0.8}}, "states_at_the_fermi_level_per_eV_per_atom": 0.26, "mean_states_per_eV_per_atom_in_ranges_from_the_fermi_level": {"−1.5 to 0 eV": 0.26, "−0.3 to 0 eV": 0.27, "0 to 0.3 eV": 0.24, "0 to 1.5 eV": 0.26}, "shares_at_the_fermi_level_percent": {"Al 3p": 20, "Au 5d": 11, "the rest": 70}, "states_at_the_fermi_level_per_eV_per_atom_of_its_element": {"Au 5d": 0.055, "Al 3p": 0.3}}, "ground_state": {"method": "r²SCAN", "program": "our DFT code", "energy_above_hull_meV_per_atom": 26, "magnetic_order": "none"}, "notes_on_the_results": {"notes": ["Within 1.5 eV of the Fermi level the density of states, per eV and atom and averaged over about 0.1 eV, is highest (0.30) at +1.40 eV. Within 1.5 eV of the Fermi level it is lowest (0.24) at +0.20 eV.", "The rest of the states lies in shells that aren't named, such as most elements' outer s, or in no orbital, as between the atoms. At the Fermi level it is so large that the named shells are a poor description. Most metals' empty p shells aren't projected on, so their neighbours' counts and shares take in part of that weight."]}, "run_times": {"this_property": ["Our DFT code, r²SCAN single point with density of states (6 atoms, 704 k-points, 4,500-point k-mesh for the density of states): 16 s on 16 vCPUs (AMD EPYC)."]}}